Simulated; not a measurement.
{"what": "Modifying a surface, as before an etch: added HCl, on bare α-MoO₃(010)", "coverage": "7 HCl molecules in the cell, which is 5.4 per nm², or 7/9 for each (1×1) cell of the unreconstructed face", "series": "The coverage changes, through 1, 2, 4, 7, 9 and 14 in the cell.", "method": "Plane-wave PAW DFT in our DFT code, with a smooth cutoff centred on 570 eV, a Γ-centred 2×2 mesh, a dipole correction, and Gaussian smearing of 0.02 eV, extrapolated to zero. Slabs and gases were relaxed in r²SCAN+rVV10. RPBE, rev-vdW-DF2 and HSE06 are single points on the r²SCAN+rVV10 structures and lattice, and of those only rev-vdW-DF2 has dispersion. The cell keeps the untreated lattice, so a modified layer can be strained. Energies have no zero-point, thermal or spin–orbit terms, and none is a barrier. Each slab's energy had a search for lower electronic states, spin-polarised ones included (a lighter one in HSE06). Each gas is the lowest of a few shapes, in each functional's own lowest spin, which needn't be the measured ground state.", "starting_surface": "Mo₁₈O₅₄, over 129.2 Å². The slab was cut from the bulk crystal, with one double layer of octahedra, of which the lower Mo and two in three of their O are held. The face's indices are those of the setting Pbnm. The slab is one sheet, which is too thin for a step that removes Mo.", "search": "Basin hopping with short anneals, on the learned potentials PET-MAD-XS and PET-MAD-S (1.6), which have no spin, tried 8,594 structures, with the added atoms on the surface, in its bonds and beneath it. From the lowest, 200 more were tried on another learned potential. In at least one round the lowest there didn't count, as part of its layer had come off or stood too high. The lowest structures at a neighbouring coverage (after a further search) and with other added elements were also tried here, first on a learned potential. The structure shown was missed by this coverage's own search, and found by a further search from a neighbouring coverage's lowest. The surface's own atoms could move, but none was added or lost. A structure didn't count if a molecule had come off (but for a hydride that hydrogen bonds hold), if two like added atoms had bonded, if one lay among the held atoms, or if it stood over 6 Å above the starting top. DFT calculated 22 of them and relaxed 19, with PET-MAD-S choosing the optimiser's steps. The lowest in this cell needn't be the real surface's form, nor one that it can reach.", "known_errors": "This surface's values haven't been checked against measurements. On elemental metals, r²SCAN+rVV10 overbound 14 measured adatoms by a mean 12% of their bonds (0.41 eV), and RPBE erred by 5%. Against nine measured enthalpies of reactions among main-group gases, the bare electronic energies were off by a mean 2% (0.16 eV) in r²SCAN+rVV10, 8% in RPBE, 5% in rev-vdW-DF2 and 2% in HSE06. Against four of tungsten's fluorides, which also lack spin–orbit coupling, r²SCAN+rVV10 overbound by a mean 7% (0.9 eV). Removal energies haven't been checked against measurements, and aren't etch rates. They can jump by several eV between coverages, with how well the hole heals. Of about 1,600 whose remaining atoms another calculation also reached, a fifth were over 10% lower with the rest in its lowest known form. RPBE's removal energies can be far below the others'. In one test each on Si, TiN and HfO₂, relaxing the slabs in RPBE at its own volume raised them by 1, 5 and 19% (up to 0.65 eV), which closed under a fifth of that difference. A second search, twice as hard and from another seed, ended over 0.05 eV a cell above or below the first in 3 of 78 plain overlayers, and in 33 of 76 rebuilt layers. Those 33 differed by a median 3% of the mean reaction energy (0.04 eV), and four by over 10%. On the same structures and one k-point, VASP differed from our DFT code by a mean 0.7% in both 173 reaction energies (0.01 eV) and 100 removal energies (0.03 eV). Lower structures can still have been missed. A rebuilt layer's shift of levels depends on the structure that its search ended in, which all the methods share. In 76 such layers a second search moved it by a mean 22% (0.24 eV) in r²SCAN+rVV10, and by up to 2 eV, with a change of sign. It moved 78 plain overlayers' shifts by a mean 4%, and seven of those by 0.05 to 0.5 eV.", "lowest_structure_in_r²SCAN+rVV10": "Back bonds broken in the cell: 7. Added atoms that lie beneath a neighbour, other than H on N, O or a halogen: 1. Atoms other than H, N, O, S and halogens that lie over 1.2 Å from the starting places that they best match: 3 Mo (up to 4.9 Å; 3 lifted by over 1.5 Å, and at most 4.2). Still whole: 0 of the 7 HCl. Formed, and still on the surface: 1 H₂O and 1 H₃O⁺.", "reaction_energies_eV (negative is downhill)": [{"reaction": "HCl(g) → HCl(surface, split or whole)", "mean_from_the_starting_surface": {"r²SCAN+rVV10": -0.34, "RPBE": -0.12, "rev-vdW-DF2": -0.32, "HSE06": -0.22}, "methods_on_its_sign": "they agree", "mean_from_4_to_7_in_the_cell": {"r²SCAN+rVV10": -0.33, "RPBE": -0.31, "rev-vdW-DF2": -0.36, "HSE06": -0.28}}], "taking_off_an_atom": {"about": "The energy to take one atom of the surface into the gas, alone or with ligands from within 5 Å. PET-MAD-S ranked up to 12 unlike atoms that have enough within that reach, mostly with only their own and the nearest others, and DFT relaxed what the easiest of those left behind. That had no further search, so each value is an upper bound on its reaction's energy in this cell. A lone atom was taken from a modified site. Bonds and moves are net changes, since a like atom can drop into the hole. Only these products were tried.", "from_this_surface": [{"leaves_as": "H₂O(g)", "its_unpaired_electrons_in_r²SCAN+rVV10": 0, "energy_eV": {"r²SCAN+rVV10": 3.8, "RPBE": 3.35, "rev-vdW-DF2": 3.74, "HSE06": 3.61}, "methods_on_the_sign": "they agree", "bonds_cut": {"Mo–O": 1, "O–H": 2}, "net_bonds_gained_by_the_rest": {"Mo–Cl": 1, "O–O": 1}, "its_ligands": "It had none of its 2 ligands, and took 2 from other atoms.", "atoms_tried": 3, "largest_move_of_the_rest_Å": 2.69, "doubts": ["Some of these results are doubtful; see the notes after them."], "with_the_rest_in_its_lowest_known_form": {"about": "Another calculation reached a lower structure of the remaining atoms, by taking H₂O off the surface with added HCl (7 in the cell), in another structure of that surface. Getting there from this one may take several hops, which weren't calculated.", "energy_eV": {"r²SCAN+rVV10": 1.03, "RPBE": 0.91, "rev-vdW-DF2": 1.11, "HSE06": 0.96}}, "notes_on_the_results": {"doubts": ["It has little or no gap in r²SCAN+rVV10, and the mesh was chosen for a slab with one."]}}]}, "the_modified_layer": {"about": "All in r²SCAN+rVV10, as means over each group. For the surface's own atoms, two numbers are the values before and after the modification. Bonds are judged by distance. A back bond joins two of the starting surface's atoms, other than H and terminal groups, and counts as broken once it's 25% longer or another atom has gone into it. ICOHP (more negative for a stronger covalent bond, and not a bond energy) and the bond order ICOBI come from our DFT code's own, still provisional projection, and compare only between bonds of the same elements. Bader's charges are left out where their basins are in doubt. Löwdin's depend on the projection, and show only trends.", "added_atoms": [{"atoms": "6 Cl, bonded to 1 Mo", "height_over_those_Å": 1.21, "Bader_charge_e": -0.45, "Löwdin_charge_e": -0.23, "Cl–Mo": {"length_Å": 2.268, "range_Å": [2.24, 2.33], "ICOHP_eV": -4.81, "ICOBI": 0.88}}, {"atoms": "1 Cl, bonded to 1 Mo, with at least one of those over 0.6 Å above it", "height_over_those_Å": -1.4, "Bader_charge_e": -0.48, "Löwdin_charge_e": -0.29, "Cl–Mo": {"length_Å": 2.315, "ICOHP_eV": -4.2, "ICOBI": 0.78}}, {"atoms": "7 H, bonded to 1 O", "height_over_those_Å": 0.22, "Bader_charge_e": 0.66, "Löwdin_charge_e": 0.41, "H–O": {"length_Å": 1.004, "range_Å": [0.97, 1.03], "ICOHP_eV": -8.77, "ICOBI": 0.67}}], "lowest_and_highest_added_atom_over_the_starting_top_Å": [-1.94, 2.69], "mean_distance_to_the_nearest_like_added_atom_Å": {"H": 1.74, "Cl": 3.7}, "the_surface's_atoms": [{"atoms": "3 Mo, bonded to 1 Cl of the added atoms", "rise_Å": -0.11, "Bader_charge_e": [2.8, 2.72], "change_of_Löwdin_charge_e": -0.1, "back_bonds_an_atom": {"before": 4.0, "kept": 3.7, "broken": 0.3, "new": {"O": 1.0}}, "kept_back_bonds": {"to": "O", "length_Å": [1.953, 1.922], "ICOHP_eV": [-5.62, -6.43], "ICOBI": [0.781, 0.941]}}, {"atoms": "2 lifted Mo, bonded to 1 Cl of the added atoms", "rise_Å": 4.12, "Bader_charge_e": [2.8, 2.65], "change_of_Löwdin_charge_e": -0.09, "back_bonds_an_atom": {"before": 4.0, "kept": 2.5, "broken": 1.5}, "kept_back_bonds": {"to": "O", "length_Å": [1.959, 1.844], "ICOHP_eV": [-5.81, -7.36], "ICOBI": [0.826, 1.103]}}, {"atoms": "1 lifted Mo, bonded to 2 Cl of the added atoms", "rise_Å": 3.19, "Bader_charge_e": [2.8, 2.59], "change_of_Löwdin_charge_e": -0.2, "back_bonds_an_atom": {"before": 4.0, "kept": 1.0, "broken": 3.0}, "kept_back_bonds": {"to": "O", "length_Å": [1.75, 1.765], "ICOHP_eV": [-9.18, -8.65], "ICOBI": [1.429, 1.348]}}, {"atoms": "2 O, bonded to 1 H of the added atoms", "rise_Å": -0.05, "Bader_charge_e": [-1.13, -1.21], "change_of_Löwdin_charge_e": 0.02, "back_bonds_an_atom": {"before": 2.0, "kept": 1.0, "broken": 1.0, "new": {"Mo": 1.0}}, "kept_back_bonds": {"to": "Mo", "length_Å": [1.939, 1.958], "ICOHP_eV": [-5.21, -5.0], "ICOBI": [0.685, 0.682]}}, {"atoms": "1 O, bonded to 2 H of the added atoms", "rise_Å": -1.3, "Bader_charge_e": [-0.7, -1.23], "change_of_Löwdin_charge_e": -0.3}, {"atoms": "1 O, bonded to 3 H of the added atoms", "rise_Å": -1.27, "Bader_charge_e": [-0.7, -1.22], "change_of_Löwdin_charge_e": -0.18}], "broken_back_bonds_in_the_cell": 7, "held_by_hydrogen_bonds_alone": {"H₂O": 1, "H₃O⁺": 1}}, "levels_eV": {"about": "The edges are the highest filled and lowest empty levels on the mesh, from the vacuum over the top face. The whole slab's are often states of its untreated back, so the upper half's take only levels with a third or more of their weight above about the starting slab's middle, and can jump by 1 eV or more as a level crosses that share. They are a thin slab's, which may be surface states, and aren't the bulk's ionisation energy or electron affinity.", "edges": {"r²SCAN+rVV10": {"before": {"whole_slab": [-8.9, -6.58], "upper_half": [-8.9, -6.58]}, "after": {"whole_slab": [-8.46, -6.47], "upper_half": [-8.46, -6.47]}}, "HSE06": {"before": {"whole_slab": [-9.62, -6.35], "upper_half": [-9.62, -6.35]}, "after": {"whole_slab": [-9.06, -6.27], "upper_half": [-9.06, -6.27]}}}, "rise_of_the_vacuum_level_over_the_held_atoms'_potential": {"r²SCAN+rVV10": -0.43, "RPBE": -0.4, "rev-vdW-DF2": -0.44, "HSE06": -0.41}}, "other_structures": {"others_that_r²SCAN+rVV10_relaxed_to_within_0.01_to_0.2_eV_a_cell": 3, "some_with_other_sites_or_bonds (which needn't be the next lowest)": [{"r²SCAN+rVV10_energy_above_this_one_eV_a_cell": 0.21, "added_atoms": "7 Cl bonded to 1 Mo; 7 H bonded to 1 O. Broken bonds of the surface's own: 6."}]}, "structure": {"about": "Relaxed in r²SCAN+rVV10, in Cartesian Å, and without its 9 deepest atoms.", "cell": [[11.036, 0.0, 0.0], [0.0, 11.71, 0.0], [0.0, 0.0, 26.0]], "added": ["Cl 5.39 1.41 10.92", "Cl 5.46 5.93 10.64", "Cl 5.99 9.71 10.18", "Cl 8.29 0.05 8.69", "Cl 8.21 3.88 8.68", "Cl 8.26 7.70 8.66", "Cl 1.91 9.78 8.35", "H 1.75 5.93 7.93", "H 1.41 1.66 7.89", "H 0.40 1.79 6.66", "H 1.91 6.80 6.54", "H 1.79 5.19 6.50", "H 2.27 3.12 6.43", "H 2.15 0.63 6.28"], "others": ["O 2.16 1.30 12.17", "O 2.55 5.79 11.95", "O 3.26 8.43 10.79", "Mo 3.07 1.44 10.77", "O 3.26 3.38 10.75", "O 3.34 11.12 10.63", "Mo 3.33 5.18 10.60", "Mo 3.75 9.64 9.75", "O 2.04 1.39 9.39", "O 2.44 5.71 9.22", "O 4.66 3.95 8.27", "O 4.42 8.29 8.20", "O 4.52 11.46 8.12", "O 1.41 6.00 6.95", "O 1.33 1.84 6.92", "Mo 4.67 4.18 6.61", "O 4.57 1.97 6.51", "Mo 4.62 0.23 6.48", "O 4.61 5.91 6.48", "O 8.19 9.83 6.47", "Mo 8.35 0.28 6.46", "Mo 8.37 4.18 6.45", "Mo 4.54 8.15 6.45", "Mo 8.31 8.10 6.44", "O 8.22 2.00 6.42", "O 8.25 5.88 6.40", "O 4.64 9.83 6.07", "O 2.77 3.90 6.07", "O 10.02 3.88 6.06", "O 6.44 3.86 6.03", "O 10.01 0.05 6.03", "O 6.42 7.76 6.01", "O 9.96 7.85 6.00", "O 6.45 0.00 5.99", "O 2.86 7.77 5.94", "O 2.81 11.68 5.90", "O 8.25 3.90 4.31", "O 8.25 0.01 4.30", "O 8.24 7.83 4.29", "O 4.62 3.89 4.23", "O 4.63 0.03 4.20", "O 4.63 7.80 4.16", "O 0.90 3.86 4.06", "O 0.90 7.75 4.04", "O 0.90 11.68 4.03", "O 2.75 1.87 3.88", "O 2.75 5.77 3.88", "O 2.75 9.67 3.88", "O 6.43 1.87 3.88", "O 6.43 5.77 3.88", "O 6.43 9.67 3.88", "O 10.11 1.87 3.88", "O 10.11 5.77 3.88", "O 10.11 9.67 3.88", "Mo 2.75 3.60 3.66", "Mo 2.75 7.51 3.66", "Mo 2.75 11.41 3.66", "Mo 6.43 3.60 3.66", "Mo 6.43 7.51 3.66", "Mo 6.43 11.41 3.66", "Mo 10.11 3.60 3.66", "Mo 10.11 7.51 3.66", "Mo 10.11 11.41 3.66"]}, "second_code": {"method": "r²SCAN+rVV10 single points on the same structures, in our DFT code and in VASP (600 eV), in eV. Both use one k-point, so they compare the codes and aren't converged values.", "HCl(g) → HCl(surface, split or whole)": {"our DFT code": -0.35, "VASP": -0.35}, "taking off H₂O(g)": {"our DFT code": 3.69, "VASP": 3.72}}, "run_times": ["r²SCAN+rVV10 relaxation of the starting surface in our DFT code, with other functionals' single points (72 atoms): 564 s on 16 vCPUs (AMD EPYC).", "r²SCAN+rVV10 relaxations of a gas in our DFT code, with other functionals' single points, 2 runs (2 to 3 atoms): 291 to 800 s each on 8 vCPUs (AMD EPYC).", "relaxations with the treatment undone, on the learned potential PET-MAD-S (1.6): 23 s on 16 vCPUs (Intel Xeon 6975P-C).", "HSE06 single points in our DFT code, from r²SCAN+rVV10's states (72 atoms): 723 s on 32 vCPUs (AMD EPYC 9755).", "basin hopping on the learned potentials PET-MAD-XS and PET-MAD-S (1.6), 3 runs (86 atoms): 1,686 to 3,279 s each on 16 vCPUs (AMD EPYC).", "relaxations with a learned potential, and not DFT, 4 runs (86 atoms): 1 to 48 s each on one shared H100.", "r²SCAN+rVV10 relaxations of a coverage's candidates in our DFT code, with other functionals' single points, 2 runs (86 atoms): 1,539 to 4,793 s each on 16 vCPUs (AMD EPYC 9755, Intel Xeon).", "r²SCAN+rVV10 relaxations of the surfaces that products leave behind, in our DFT code, with other functionals' single points (83 atoms): 7,376 s on 16 vCPUs (Intel Xeon Platinum 8259CL).", "HSE06 single points in our DFT code, from r²SCAN+rVV10's states (83 atoms): 119 s on one H100.", "single point with r²SCAN+rVV10 in our DFT code, 3 runs (72 to 86 atoms): 57 to 204 s each on 16 vCPUs (AMD EPYC, AMD EPYC 9755, Intel Xeon 6975P-C)."]}